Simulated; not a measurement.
{"formula": "Ge7Si25", "space_group": "P1", "property": "Seebeck coefficient against doping and temperature", "of": {"carriers": "holes"}, "method": {"name": "Boltzmann equation at a constant relaxation time, on r²SCAN's bands with spin–orbit coupling", "program": "The DFT code and BoltzTraP2 26.3.1", "known_error": "In our tests on 18 doped crystals with gaps under 1 eV in r²SCAN, it missed 76 measured coefficients by 24 μV/K in the median, and nine in ten by under 100. Our checks add no k-points between the lines that a note describes, so a value can occasionally be off by several times what they show, above all where many bands cross near an edge, as in a supercell."}, "notes": ["Each mass is that of one parabolic band with as many holes and the same conductivity or Seebeck coefficient. Those are of the holes alone, and count the undoped crystal's own among them.", "The values without an axis are for grains of all orientations side by side. In so low a symmetry the axes are the conductivity's principal ones, which are found anew at each doping and temperature.", "While one sign of carrier conducts, the coefficient depends on how the relaxation time changes with energy, and not on its length. The second set of values has scattering in proportion to the density of states, which in doped crystals missed measurements by more, nearly always falling short, and sometimes had the wrong sign.", "Doping only moves the Fermi level in the static crystal's bands, which is crude at 10²¹ per cm³. Phonon drag and polarons are left out, and whether the crystal can be so doped or so heated isn't calculated."], "caution": "Some of these results are doubtful; see the notes after them.", "structure": {"cell": {"a": 6.721, "b": 6.722, "c": 15.523, "alpha": 90, "beta": 90, "gamma": 70.53}, "sites": [["Ge", "1a", 0, 0, 0], ["Ge", "1a", 0.0003, 0.5004, 0.1248], ["Ge", "1a", 0.3725, 0.873, 0.7513], ["Ge", "1a", 0.3789, 0.8723, 0.2521], ["Ge", "1a", 0.8712, 0.3775, 0.2544], ["Ge", "1a", 0.8729, 0.3722, 0.751], ["Ge", "1a", 0.9951, 0.9949, 0.2534], ["Si", "1a", -0.0001, 0.4999, 0.3804], ["Si", "1a", -0.0005, 0.4994, 0.625], ["Si", "1a", -0.0003, 0.4998, 0.8767], ["Si", "1a", 0.3733, 0.3736, 0.3782], ["Si", "1a", 0.373, 0.3732, 0.6259], ["Si", "1a", 0.3732, 0.3735, 0.8771], ["Si", "1a", 0.3729, 0.8734, 0.5022], ["Si", "1a", 0.3786, 0.8727, 0.0012], ["Si", "1a", 0.3792, 0.3729, 0.1258], ["Si", "1a", 0.4953, 0.4953, 0.2525], ["Si", "1a", 0.4949, 0.4948, 0.7514], ["Si", "1a", 0.5003, 0.0002, 0.1249], ["Si", "1a", 0.4998, -0.0002, 0.3795], ["Si", "1a", 0.4995, -0.0004, 0.625], ["Si", "1a", 0.4999, -0.0003, 0.8775], ["Si", "1a", 0.5, 0.4998, 0.0009], ["Si", "1a", 0.4995, 0.4995, 0.5021], ["Si", "1a", 0.8705, 0.8768, 0.1257], ["Si", "1a", 0.8716, 0.3773, 0.9991], ["Si", "1a", 0.8722, 0.8719, 0.3808], ["Si", "1a", 0.8722, 0.8718, 0.8747], ["Si", "1a", 0.8733, 0.3726, 0.5026], ["Si", "1a", 0.8728, 0.8726, 0.6259], ["Si", "1a", 0.9948, 0.9947, 0.7506], ["Si", "1a", 0.9995, 0.9994, 0.503]], "relaxed_in": "r²SCAN", "starting_structure": "a calculated one from the Open Quantum Materials Database"}, "values": {"net_doping_per_cm3": [1e+18, 1e+19, 1e+20, 1e+21], "seebeck_coefficient_microvolt_per_K": {"300 K": [445, 259, 114, 34], "600 K": [554, 370, 192, 63], "900 K": [165, 405, 243, 89]}, "seebeck_coefficient_with_scattering_by_density_of_states_microvolt_per_K": {"300 K": [343, 168, 64, 20], "600 K": [469, 283, 125, 37], "900 K": [238, 337, 175, 52]}, "seebeck_coefficient_by_axis_microvolt_per_K": {"best conducting": {"300 K": [425, 238, 97, 31], "600 K": [537, 350, 178, 61], "900 K": [200, 396, 233, 87]}, "second": {"300 K": [453, 265, 116, 31], "600 K": [558, 376, 195, 61], "900 K": [154, 407, 246, 86]}, "third": {"300 K": [503, 313, 141, 39], "600 K": [585, 403, 209, 70], "900 K": [127, 419, 256, 94]}}, "conductivity_over_relaxation_time_1e18_per_ohm_m_s": {"300 K": [0.083, 0.81, 7.6, 68], "600 K": [0.078, 0.77, 7.5, 68], "900 K": [0.24, 0.77, 7.2, 66]}, "conductivity_over_relaxation_time_by_axis_1e18_per_ohm_m_s": {"best conducting": {"300 K": [0.14, 1.3, 9.9, 78], "600 K": [0.11, 1.0, 9.3, 77], "900 K": [0.28, 0.96, 8.7, 74]}, "second": {"300 K": [0.077, 0.77, 7.5, 71], "600 K": [0.076, 0.75, 7.4, 69], "900 K": [0.24, 0.77, 7.3, 67]}, "third": {"300 K": [0.037, 0.39, 5.4, 57], "600 K": [0.052, 0.51, 5.6, 57], "900 K": [0.19, 0.58, 5.7, 56]}}, "undoped_seebeck_coefficient_microvolt_per_K": {"300 K": 0, "600 K": 1, "900 K": 14}, "undoped_seebeck_coefficient_with_scattering_by_density_of_states_microvolt_per_K": {"300 K": 667, "600 K": 224, "900 K": 131}, "undoped_seebeck_coefficient_by_axis_microvolt_per_K": {"best conducting": {"300 K": 355, "600 K": 112, "900 K": 57}, "second": {"300 K": -182, "600 K": -50, "900 K": 2}, "third": {"300 K": -413, "600 K": null, "900 K": -33}}, "undoped_conductivity_over_relaxation_time_1e18_per_ohm_m_s": {"300 K": 5.8e-06, "600 K": 0.013, "900 K": 0.23}, "undoped_conductivity_over_relaxation_time_by_axis_1e18_per_ohm_m_s": {"best conducting": {"300 K": 7.5e-06, "600 K": 0.015, "900 K": 0.26}, "second": {"300 K": 6.2e-06, "600 K": 0.014, "900 K": 0.23}, "third": {"300 K": 3.7e-06, "600 K": 0.01, "900 K": 0.18}}, "undoped_carriers_of_each_sign_per_cm3": {"300 K": 36000000000000.0, "600 K": 8.7e+16, "900 K": 1.6e+18}, "fermi_level_below_the_valence_band_top_eV": {"300 K": [-0.06, 0.01, 0.11, 0.38], "600 K": [-0.19, -0.06, 0.08, 0.37], "900 K": [-0.28, -0.16, 0.03, 0.36]}, "conductivity_mass_in_electron_masses": {"300 K": [0.34, 0.35, 0.37, 0.41], "600 K": [0.37, 0.37, 0.38, 0.42], "900 K": [0.38, 0.38, 0.39, 0.43]}, "seebeck_mass_in_electron_masses": {"300 K": [0.69, 0.73, 0.91, 1.1], "600 K": [0.88, 0.89, 0.96, 1.1], "900 K": [0.96, 0.97, 1.0, 1.0]}, "highest_power_factor_over_relaxation_time_1e10_W_per_m_K2_s": {"300 K": 10, "600 K": 32, "900 K": 58}, "doping_at_that_power_factor_per_cm3": {"300 K": 2e+20, "600 K": 3e+20, "900 K": 5e+20}, "seebeck_coefficient_at_that_power_factor_microvolt_per_K": {"300 K": 87, "600 K": 118, "900 K": 132}, "with_a_coefficient_of_at_least_100_microvolt_per_K": {"highest_power_factor_over_relaxation_time_1e10_W_per_m_K2_s": {"300 K": 10}, "doping_at_that_power_factor_per_cm3": {"300 K": 1e+20}, "seebeck_coefficient_at_that_power_factor_microvolt_per_K": {"300 K": 102}}, "gap_of_these_bands_eV": 0.68}, "ground_state": {"method": "r²SCAN", "program": "dft", "energy_above_hull_meV_per_atom": 6, "magnetic_order": "none"}, "notes_on_the_results": {"notes": ["The undoped crystal's own electrons and holes change the coefficient by 10 μV/K or more up to 10¹⁸ per cm³ at 600 K and up to 10¹⁹ at 900 K, and the second set's often at heavier doping and lower temperature too. Those values hang on the gap, and on giving electrons and holes the same relaxation time. r²SCAN usually makes a gap too narrow. HSE06 gives these bands a gap of 1.03 eV.", "The bands have a gap of 0.68 eV, against a gap of 0.71 eV without spin–orbit coupling.", "The sums count the calculated bands' states within 1.2 eV of the band edges, with BoltzTraP2's limit on the Fermi function's argument (fd._FD_XMAX) set to 60. For the second set, our script finds the mean squared velocity at each energy in bins of 0.005 meV, on up to eight randomly shifted k-meshes.", "BoltzTraP2 interpolated the bands from 2,098 k-points that symmetry leaves distinct, and misses further points near the edges by about 5 meV. The crystal's lattice planes lie up to 15.5 Å apart, so each k-point near a band edge was put on a line of 16 across the zone, at right angles to those planes. As a check, the sums were repeated with lines of half as many, and with a Fourier series that is smoother from one line to the next, each time with other random shifts. That changes the given tables of Seebeck coefficients and conductivities by 5% or less, with a coefficient's size taken as at least 86 μV/K and at most 500. Any that it changes by over 5%, or doesn't give, is null, as is an axis's coefficient wherever its conductivity is. So is any mass or power factor that rests on one, or itself changes by over 10%, or whose best doping isn't settled.", "The undoped values hang on the gap, and the coefficient above all on the assumption that electrons and holes have the same relaxation time. At 300 and 600 K they hold only for a perfect crystal, since a real one's defects can outnumber so few carriers.", "The highest power factor is sought among the dopings of 10¹⁷ to 10²¹ per cm³ that give the coefficient the carriers' own sign, and leave the Fermi level within 0.5 eV of the gap. At 300 K its coefficient is under 100 μV/K in size, so the carriers' own conduction of heat would leave a poor thermoelectric.", "The remaining notes are on the crystal's structure and ground state.", "At its size, the gap in r²SCAN is typically 20 to 40% too narrow, by our tests, and can be under half the real one."]}, "run_times": {"this_property": ["r²SCAN+SOC single point with band energies, 6 runs (32 atoms, 32 k-points): from 95 s (bands at 31 k-points) to 3.9 min (bands at 136 k-points) on 16 vCPUs (AMD EPYC), summing to 19 min.", "r²SCAN+SOC single point with band energies, 9 runs (32 atoms, 32 k-points): from 5.4 min (bands at 171 k-points) to 11 min (bands at 172 k-points) on 16 vCPUs (Intel Xeon), summing to 68 min.", "BoltzTraP2, band interpolation and Boltzmann transport, 3 runs (32 atoms, 38 bands): from 60 s (1,230 irreducible k-points) to 97 s (2,098 irreducible k-points) on 4 vCPUs (AMD EPYC), summing to 4.1 min.", "Together these used 23 vCPU-hours."]}}